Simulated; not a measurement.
{"formula": "CoIrSn4", "space_group": "P4/mmm", "property": "relaxed structure and formation energy", "method": {"name": "r²SCAN", "program": "dft", "known_error": "On alloys and other crystals with few anions or none in our tests, it missed measured formation enthalpies by 0.05 eV per atom and volumes by 1.5% on average. Its competing phases and elements may have used any of our builds. Put on one zero, their energies agreed within 0.13 meV per atom in nine of ten, but about one magnetic run in fifty ended in another state."}, "notes": ["A learned potential took the relaxation's first steps, and DFT finished it. No distortion of lower symmetry was looked for, except any that an order of spins or orbitals brings, so the crystal may be unstable against one.", "The values with spin–orbit coupling rest on a further run, with no atom moved. All the others leave it out.", "The hull is built from a list of measured and predicted phases of these elements, in the same method. Most of those were relaxed by a learned potential and then loosely by DFT, which in a few left the potential's cell as it was.", "In our tests the cohesive energies of 22 transition metals missed by 0.4 eV per atom on average, and a compound carries its elements' errors in proportion.", "The states at the Fermi level are averaged over about 0.1 eV.", "The formation energy is relative to ferromagnetic fcc Co (lower in r²SCAN than its usual form), fcc Ir and grey Sn.", "Our list of phases has no other structure of this formula, so none was compared.", "r²SCAN puts the magnetic metals Cr, Fe and Co too low in energy beside many of their compounds, so one that has been made can seem unstable, most of all where that element is among its competing phases. In our tests, the formation energies of CoSb, Co₂P, Zr₂Co, HfCo₂, FeGe, FeSi and Cr₃Si lay about 0.1 to 0.2 eV per atom above measured ones, but those of Pt's alloys with Cr or Fe (CrPt₃, FePt, FePt₃ and Fe₃Pt) lay about as far below. r²SCAN puts grey tin, the reference for Sn, about 0.1 eV per atom too far below white tin, the metal (against the real difference in Mehl et al., arXiv:2010.07168). So a metal's formation energy can be about 0.1 eV too high for each Sn atom, as our fit to measured intermetallics also finds, with a wide scatter. That changes its energy above the hull only where elemental Sn is a competing phase."], "structure": {"cell": {"a": 4.413, "c": 6.301}, "sites": [["Co", "1a", 0, 0, 0], ["Ir", "1d", 0.5, 0.5, 0.5], ["Sn", "4i", 0, 0.5, 0.24]], "relaxed_in": "r²SCAN", "before_relaxation": {"source": "a calculated one from the Open Quantum Materials Database", "space_group": "P4/mmm", "cell": {"a": 4.467, "c": 6.339}, "sites": [["Co", "1a", 0, 0, 0], ["Ir", "1d", 0.5, 0.5, 0.5], ["Sn", "4i", 0, 0.5, 0.2404]]}}, "values": {"formation_energy_eV_per_atom": -0.108, "energy_above_hull_meV_per_atom": 41, "cohesive_energy_eV_per_atom": 4.26, "band_gap_eV": 0.0, "states_at_fermi_level_per_eV_per_atom": 0.4, "unenhanced_sommerfeld_coefficient_mJ_per_K2_per_mol_of_atoms": 0.95, "density_g_per_cm3": 9.83, "volume_Å3_per_atom": 20.45, "magnetic_order": "none", "formation_energy_with_spin_orbit_eV_per_atom": -0.099, "band_gap_with_spin_orbit_eV": 0.0, "states_at_fermi_level_with_spin_orbit_per_eV_per_atom": 0.4, "dimensions_of_bonding": 3, "is_polar": false, "nearest_neighbours_Å": {"Co–Sn": 2.67, "Ir–Sn": 2.75}, "neighbours": {"Co": "8 Sn at 2.67 Å [cube]", "Ir": "8 Sn at 2.75 Å [cube]", "Sn": "2 Co at 2.67 Å, 2 Ir at 2.75 Å and 6 Sn (1 at 3.02, 4 at 3.12 and 1 at 3.28 Å)"}, "lowest_mixture_of_other_formulas": [{"formula": "IrSn2", "space_group": "Fm-3m", "share_of_atoms": 0.5, "formation_energy_eV_per_atom": -0.298, "structure_is_from": "the Materials Project"}, {"formula": "Sn", "share_of_atoms": 0.333}, {"formula": "Co", "share_of_atoms": 0.167}], "energy_above_that_mixture_meV_per_atom": 41}, "notes_on_the_results": {"notes": ["No lower state came from starting with parallel or opposed spins."]}, "run_times": {"relaxation_and_ground_state": ["The learned potential PET-OMat, first guess at the structure, which DFT may not use (6 atoms): 9 s on 4 vCPUs (AMD EPYC).", "r²SCAN single point, 10 runs: from 7 s (6 atoms, 256 k-points, light settings) to 30 s (12 atoms, 128 k-points, spin-polarised, light settings) on 4 vCPUs, summing to 2.7 min.", "r²SCAN relaxation (6 atoms, 294 k-points, 5 steps): 14 s on 4 vCPUs (AMD EPYC).", "r²SCAN relaxation (6 atoms, 720 k-points, 4 steps): 10 s on 16 vCPUs (AMD EPYC).", "r²SCAN single point with band energies (6 atoms, 392 k-points, bands at 186 k-points): 11 s on 4 vCPUs (Intel Xeon).", "r²SCAN single point with density of states (6 atoms, 245 k-points, 1,960-point k-mesh for the density of states): 14 s on 4 vCPUs (AMD EPYC).", "r²SCAN+SOC single point with density of states (6 atoms, 245 k-points, 1,960-point k-mesh for the density of states): 19 s on 16 vCPUs (AMD EPYC).", "Together these used 22 vCPU-minutes."]}}